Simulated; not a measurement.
{"formula": "Sr2ZnTe3", "space_group": "Pnma", "property": "effective masses", "method": {"name": "r²SCAN+rVV10 without spin–orbit coupling or phonons, as the bare bands' conductivity masses, averaged over each edge's carriers at 300 K", "program": "The DFT code and BoltzTraP2 26.3.1", "known_error": "In our tests against HSE06 with spin–orbit coupling, r²SCAN's mean masses were 8% off for the electrons of 12 semiconductors and 13% off for the holes of nine, which were mostly too light."}, "notes": ["A carrier's mass is the harmonic mean over directions.", "The distance to the next band is the least at one k-point, among the states within 0.1 eV of the edge.", "Spin–orbit coupling on its heavy atoms can change the masses markedly.", "The remaining notes are on the crystal's structure and ground state.", "The gap in r²SCAN+rVV10 is typically 20 to 30% too narrow, by our tests.", "With spin–orbit coupling a gap in r²SCAN+rVV10 is usually too narrow, so it needn't be nearer the real one than the gap without."], "caution": "The crystal's structure or ground state is in some doubt; see the notes after the results.", "structure": {"cell": {"a": 9.465, "b": 4.485, "c": 18.322}, "sites": [["Sr", "4c", 0.0751, 0.25, 0.2132], ["Sr", "4c", 0.2523, 0.25, 0.9608], ["Zn", "4c", 0.1364, 0.25, 0.6366], ["Te", "4c", 0.005, 0.25, 0.4005], ["Te", "4c", 0.1905, 0.25, 0.7781], ["Te", "4c", 0.3823, 0.25, 0.5702]], "relaxed_in": "r²SCAN+rVV10", "starting_structure": "a calculated one from the Alexandria database"}, "values": {"electron_mass_mₑ": 0.37, "electron_masses_by_direction_mₑ": {"along b": 0.16, "along a": 0.84, "along c": 1.6}, "electron_density_of_states_mass_mₑ": 0.58, "effective_density_of_conduction_states_at_300_K_per_cm3": 1.1e+19, "conduction_bottom_at": "Γ", "distance_to_the_next_conduction_band_eV": 0.0, "hole_mass_mₑ": 0.93, "hole_masses_by_direction_mₑ": {"along c": 0.72, "along a": 0.87, "along b": 1.5}, "hole_density_of_states_mass_mₑ": 1.1, "effective_density_of_valence_states_at_300_K_per_cm3": 2.9e+19, "valence_top_at": "Γ", "distance_to_the_next_valence_band_eV": 0.0}, "ground_state": {"method": "r²SCAN+rVV10", "program": "dft", "energy_above_hull_meV_per_atom": 68, "magnetic_order": "none"}, "notes_on_the_results": {"notes": ["The remaining notes are on the crystal's structure and ground state.", "The ground state's band edges weren't searched for again with spin–orbit coupling, so its gap with that may be too wide."]}, "run_times": {"this_property": ["r²SCAN+rVV10 single point with band energies, 6 runs (24 atoms, 12 k-points): from 24 s (bands at 24 k-points) to 2.2 min (bands at 320 k-points) on 16 vCPUs (Intel Xeon), summing to 7.1 min.", "BoltzTraP2, band interpolation and Boltzmann transport (24 atoms, 12 bands, 511 irreducible k-points): 10 s on 4 vCPUs (Intel Xeon).", "Together these used 1.9 vCPU-hours."]}}